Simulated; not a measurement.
{"formula": "CrN", "space_group": "Fm-3m", "property": "relaxed structure and ground state", "method": {"name": "B3LYP", "program": "dft", "in_general": "The crystal is relaxed with density functional theory in a plane-wave PAW code, using B3LYP, a hybrid functional that was fitted to molecules, with a fifth of exact exchange, with spin. DFT starts from a learned potential's guess (PET-MAD or PET-OMat) where that lies near the starting structure, and from the starting structure too where the guess goes far. A few collinear magnetic orders are tried wherever a moment survives, and the relaxation keeps the starting symmetry unless such an order lowers it. All this is at 0 K, for perfectly ordered crystals, without zero-point energy, spin–orbit coupling, a Hubbard U or long-range dispersion forces. Here r²SCAN relaxes each crystal first and searches its magnetic orders. B3LYP then relaxes it again on a coarser k-mesh, and its energy is corrected to the usual mesh by the change that r²SCAN shows between the two. In HSE06, where we tested it, that leaves an error of about 2 meV per atom in an insulator, and up to 20 in a metal. Where both functionals give a crystal no moments and a gap of over 0.15 eV, and r²SCAN shows that the coarser mesh displaces its structure, that is corrected in the same way."}, "structure": {"cell": {"a": 4.183}, "sites": [["Cr", "4a", 0, 0, 0], ["N", "4b", 0.5, 0.5, 0.5]], "relaxed_in": "B3LYP", "starting_structure": "a measured one from the Crystallography Open Database", "before_relaxation": {"space_group": "Fm-3m", "cell": {"a": 4.148}, "sites": [["Cr", "4a", 0, 0, 0], ["N", "4b", 0.5, 0.5, 0.5]]}}, "values": {"volume_Å3_per_atom": 9.15, "density_g_per_cm3": 5.99, "formation_energy_eV_per_atom": -0.75, "band_gap_eV": 1.7, "least_direct_gap_eV": 2.12, "magnetic_order": "antiferromagnetic", "net_spin_moment_μB_per_formula_unit": 0.0, "largest_atomic_spin_moment_μB": 2.43}, "measured": ["Measured at an unlisted temperature: a = 4.148 Å (Nolze et al., Mineralogical Magazine, 2006; COD 9016422). The relaxed volume is 2.5% larger."], "notes_on_the_results": {"notes": ["Relaxed CrN: space group Fm-3m, 2 atoms in the primitive cell, 9.15 Å³ per atom, 5.99 g/cm³", "Neighbours: Cr has 6 N at 2.09 Å and 12 Cr at 2.96 Å [CrN₆ octahedron]. N has 6 Cr at 2.09 Å.", "Formation energy: −0.750 eV per atom, from antiferromagnetic bcc Cr (space group Im-3m) and N₂ molecules.", "Magnetism: antiferromagnetic, with no net moment. Spins are opposed in half of the Cr–Cr pairs at 2.96 Å and in 2/3 at 4.18 Å. The spins form (110) layers 1.5 Å apart, two up and two down. The pairs that N bridges at over 140° are Cr–N–Cr at 4.18 Å (180°), 2/3 opposed. The moments within atomic spheres, whose radii are about 0.4 of each atom's shortest bond and so grow with it, are Cr ±2.43 μB. r²SCAN searched the magnetic orders from nine collinear starts, and its best with opposed spins was then relaxed in B3LYP, as were parallel spins. In B3LYP it lies 198 meV per Cr below them. In r²SCAN itself, the best order with opposed spins lies 249 meV per Cr below parallel spins.", "This order strains the crystal by up to 1.3% and shifts atoms by up to 0.06 Å, which is averaged out in the structure above.", "r²SCAN had relaxed the crystal to 8.88 Å³ per atom.", "Band gap (B3LYP): 1.70 eV, indirect. The least direct gap is 2.12 eV. That is in the zone of the magnetic cell, which is 4 times as large as the crystal's primitive cell and folds its bands. On this structure r²SCAN's gap is 0.28 eV, and its least direct gap is 0.63 eV."]}, "run_times": {"this_calculation": ["r²SCAN single point, 20 runs: from 2 s (2 atoms, 8×8×8 k-mesh, spin-polarised) to 35 s (8 atoms, 540 k-points, spin-polarised) on 4 vCPUs (Intel Xeon), summing to 3.6 min.", "r²SCAN single point, 2 runs (8 atoms, spin-polarised): 7 s (600 k-points) and 8 s (1,024 k-points, light settings) on 16 vCPUs (Intel Xeon).", "r²SCAN relaxation, 5 runs (spin-polarised): from 8 s (4 atoms, 500 k-points, 5 steps) to 56 s (2 atoms, 22×22×22 k-mesh, 4 steps) on 4 vCPUs (Intel Xeon), summing to 2.8 min.", "r²SCAN relaxation, 3 runs (8 atoms, spin-polarised, 7 steps): from 14 s (486 k-points) to 26 s (240 k-points) on 16 vCPUs (Intel Xeon), summing to 55 s.", "B3LYP single point, 5 runs (spin-polarised): from 8 s (2 atoms, 432 k-points) to 81 s (8 atoms, 108 k-points) on 16 vCPUs (Intel Xeon), summing to 3.6 min.", "PBEsol+U single point, 12 runs (spin-polarised): from 1 s (2 atoms, 5×5×5 k-mesh) to 10 s (8 atoms, 32 k-points) on 4 vCPUs (Intel Xeon), summing to 55 s.", "PBEsol+U search for the lowest filling of the orbitals, 2 runs (spin-polarised, light settings): 1 s (2 atoms, 5×5×5 k-mesh) and 5 s (8 atoms, 32 k-points) on 4 vCPUs (Intel Xeon).", "B3LYP relaxation, 2 runs (spin-polarised): 23 s (2 atoms, 432 k-points, 4 steps) and 3.3 min (8 atoms, 108 k-points, 7 steps) on 16 vCPUs (Intel Xeon).", "r²SCAN single point with band energies (8 atoms, 540 k-points, bands at 291 k-points, spin-polarised): 32 s on 16 vCPUs (Intel Xeon).", "r²SCAN single point with band energies, 2 runs (8 atoms, 540 k-points, spin-polarised): 82 s (bands at 35 k-points) and 90 s (bands at 59 k-points) on 4 vCPUs (Intel Xeon).", "B3LYP single point with band energies (8 atoms, 108 k-points, bands at 9 k-points, spin-polarised): 3.2 min on 16 vCPUs (Intel Xeon).", "Together these used 3.9 vCPU-hours."]}}